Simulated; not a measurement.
{"formula": "La5Ir2In", "space_group": "I4/mcm", "property": "Mössbauer parameters", "of": {"nucleus": "193Ir"}, "method": {"name": "r²SCAN", "program": "dft", "known_error": "These runs use the DFT code's usual PAW data, as the ground state did."}, "notes": ["The hyperfine field rests on the calculated magnetic order, leaves out its orbital and dipolar parts, which can be as large, and isn't given as a value. It has hardly been tested at this nucleus, and may be several times off.", "Spin–orbit coupling is left out, which can move the gradients at and beside Ir and In. In our tests it moved some heavy elements' by next to nothing, and Bi's in Bi₂Se₃ by over half.", "The gradients are those of the magnetic state, whose order, uneven filling of the orbitals or slight distortion can give a site a gradient or an asymmetry that the structure's symmetry forbids."], "caution": "The crystal's structure or ground state is in some doubt; see the notes after the results.", "values": {"sites": {"Ir": {"isomer_shift_mm_per_s": 2.64, "quadrupole_splitting_mm_per_s": 1.45, "Vzz_1e21_V_per_m2": 8.74, "asymmetry": 0.67, "Vzz_axis": "along c", "contact_hyperfine_field_T": null}}}, "structure": {"cell": {"a": 8.115, "c": 14.409}, "sites": [["La", "4c", 0, 0, 0], ["La", "16l", 0.1615, 0.6615, 0.1303], ["Ir", "8h", 0.3604, 0.8604, 0], ["In", "4a", 0, 0, 0.25]], "relaxed_in": "r²SCAN", "starting_structure": "a guess, made by putting other elements into another crystal's structure, and relaxing or resizing it with learned potentials"}, "ground_state": {"method": "r²SCAN", "program": "dft", "energy_above_hull_meV_per_atom": 0, "magnetic_order": "ferromagnetic"}, "notes_on_the_results": {"notes": ["The parameters are for atoms at rest. Velocities are for the γ ray of 73 keV. The splitting has the sign of eQVzz, for the ground level's tabulated quadrupole moment Q of +751 mb (Stone, IAEA, INDC(NDS)-0833, 2021).", "At Ir the calculation gives a contact hyperfine field of −6.1 T, counted as positive along the crystal's net spin moment.", "By Löwdin's projections in the DFT code, Ir's d orbitals hold 8.06 electrons, and dxy + dx²−y² − (dxz + dyz)/2 − dz² is −0.03, with z along the axis of Vzz. These counts move charge from anions to cations, so they compare only between sites with like neighbours, and to about 0.03 electron. A positive imbalance makes Vzz more positive, but uneven p orbitals, which aren't counted, often outweigh it.", "The isomer shift is against Ir metal, from the density at the nucleus by a straight line that is fitted to the measured shifts of 7 sites. So few sites make the known error itself unsure, and five of them are complex ions, which we calculated in salts of our own choice.", "The remaining notes are on the crystal's structure and ground state.", "DFT often gives a metal weak moments that the real one lacks, so this one's may not be real."]}, "run_times": {"this_property": ["r²SCAN single point with electric field gradients (16 atoms, 432 k-points, spin-polarised): 86 s on 16 vCPUs (AMD EPYC).", "r²SCAN single point with electric field gradients on a coarser k-mesh as a check (16 atoms, 200 k-points, spin-polarised): 2.1 min on 4 vCPUs (Intel Xeon).", "r²SCAN single point (16 atoms, 200 k-points, spin-polarised): 81 s on 16 vCPUs (AMD EPYC).", "Together these used 53 vCPU-minutes."]}}